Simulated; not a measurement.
{"formula": "SrFeZnP", "space_group": "P4/nmm", "property": "magnetic ground state among collinear orders", "method": {"name": "r²SCAN+rVV10", "program": "dft", "known_error": "On metals of V to Ni other than oxides and halides in our tests, it told rightly whether a magnet has a net moment or is an antiferromagnet in 82 of 96, made strong magnets' net moments 14% too large on average, and gave moments to 13 of 22 that have no magnetic order. Its competing phases and elements may have used any of our builds. Put on one zero, their energies agreed within 0.13 meV per atom in nine of ten, but about one magnetic run in fifty ended in another state."}, "notes": ["The moments are spins alone, and a site's is that within a sphere whose radius is about 0.4 of its atom's shortest bond.", "r²SCAN puts the magnetic metals Cr, Fe and Co too low in energy beside many of their compounds, so one that has been made can seem unstable, most of all where that element is among its competing phases.", "Plain r²SCAN's moments in the antiferromagnetic metals that we tested were about right where the measured ones are large, but 1 to 2 μB too high where those are about 2 μB or less. Plain r²SCAN also gives moments, small or large, to many metals that have no magnetic order.", "In square sheets of Fe in tetrahedra, r²SCAN gives moments that are too large, and often a gap. Real crystals with such sheets are mostly metals, with smaller moments or, as in FeSe and LiFeAs, no magnetic order."], "caution": "Some of these results are doubtful; see the notes after them.", "values": {"magnetic_order": "antiferromagnetic", "kind_of_order_is_decided_in_this_method": true, "net_moment_μB_per_formula_unit": 0.0, "site_moments_μB": {"Fe": [2.35, -2.35]}, "list_of_orders": [{"order": "the ground state's order (spins opposed in half of the Fe–Fe pairs at 2.67 Å, all at 3.77 Å and none at 11.48 Å)", "energy_meV_per_magnetic_atom": -215}, {"order": "spins opposed in half of the Fe–Fe pairs at 2.67 Å, all at 3.77 Å and all at 11.48 Å", "energy_meV_per_magnetic_atom": -213}, {"order": "spins opposed in half of the Fe–Fe pairs at 2.67 Å, half at 3.77 Å and all at 11.48 Å", "energy_meV_per_magnetic_atom": -109}, {"order": "spins opposed in all of the Fe–Fe pairs at 2.67 Å, none at 3.77 Å and none at 11.48 Å", "energy_meV_per_magnetic_atom": -63}, {"order": "parallel spins", "energy_meV_per_magnetic_atom": 0}]}, "structure": {"origin_choice": 2, "cell": {"a": 3.774, "c": 11.477}, "sites": [["Sr", "2c", 0.25, 0.25, 0.2487], ["Fe", "2a", 0.75, 0.25, 0], ["Zn", "2b", 0.75, 0.25, 0.5], ["P", "2c", 0.25, 0.25, 0.8867]], "relaxed_in": "r²SCAN+rVV10", "starting_structure": "a calculated one from the Alexandria database"}, "ground_state": {"method": "r²SCAN+rVV10", "program": "dft", "energy_above_hull_meV_per_atom": 186}, "notes_on_the_results": {"notes": ["By their coarse meshes of k-points, the list's energies can be several meV off.", "Spins are opposed in half of the Fe–Fe pairs at 2.67 Å and in all at 3.77 Å. The spins form alternating (110) layers, 2.7 Å apart.", "This is the lowest state found from 23 collinear starts. The list's distances and energies, per Fe, are from rougher runs with fewer k-points, on one structure close to the final one. With the two compared states relaxed and with the full k-points, this state lies 147 meV per Fe below parallel spins. The list leaves out further states, from +4.5 up.", "In its magnetic order, a distortion strains the crystal by up to 1.2%, which is averaged out in the structure that is given."]}}